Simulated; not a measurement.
{"formula": "Sr3LaAl3TaO12", "space_group": "Cmmm", "property": "magnetic moments under pressure", "method": {"name": "r²SCAN, from cells of slightly less and more volume with the shape and atoms relaxed, at 0 K", "program": "dft", "known_error": "In our tests of r²SCAN on three strongly magnetic metals, the net moment's fall with pressure was within 12% of the measured one in two of them, but three times too small in YFe₂, and in 29 crystals whose d ln m/d ln V was 1 or more, another meta-GGA found no magnetic order in half, and typically differed by a factor of two in the rest."}, "notes": ["The values leave out spin–orbit coupling.", "The remaining notes are on the crystal's structure and ground state.", "Without a U, r²SCAN can turn an insulating oxide or halide with moments into a metal.", "r²SCAN can give a metal moments that are too large, or that the real one lacks, and can choose the wrong order."], "caution": "Some of these results are doubtful; see the notes after them.", "values": {"log_moment_slope_with_log_volume": 1.26, "hydrostatic_bulk_modulus_GPa": 186}, "structure": {"cell": {"a": 10.851, "b": 10.9, "c": 7.723}, "sites": [["Sr", "4k", 0, 0, 0.2358], ["Sr", "8m", 0.25, 0.25, 0.2366], ["La", "4l", 0, 0.5, 0.2377], ["Al", "4g", 0.2485, 0, 0], ["Al", "4h", 0.2507, 0, 0.5], ["Al", "4i", 0, 0.2477, 0], ["Ta", "4j", 0, 0.2463, 0.5], ["O", "8n", 0, 0.2529, 0.2446], ["O", "8o", 0.2559, 0, 0.2495], ["O", "8p", 0.1209, 0.3781, 0], ["O", "8p", 0.1257, 0.1257, 0], ["O", "8q", 0.1244, 0.3795, 0.5], ["O", "8q", 0.1287, 0.1226, 0.5]], "relaxed_in": "r²SCAN", "starting_structure": "a calculated one from the Materials Project"}, "ground_state": {"method": "r²SCAN", "program": "dft", "energy_above_hull_meV_per_atom": 41, "magnetic_order": "ferromagnetic", "kind_of_order_is_decided_in_this_method": false}, "notes_on_the_results": {"notes": ["With 2% less and more volume (steps of 0.02 in ln V), and the shape and atoms relaxed, in the same magnetic order, the pressure changes by +3.88 and −3.56 GPa, which is a bulk modulus of 186 GPa. Each 1% of volume changes a by 0.33%, b by 0.32% and c by 0.35%.", "The integral of the spin density's size, which is 0.05 μB per atom, changes by −2.21% when squeezed and by +2.85% when stretched, so d ln m/d ln V is 1.26. The net moment changes by −0.016 and +0.022 μB per formula unit.", "Its elastic constants didn't settle whether the structure is mechanically stable, and these results are for it with its symmetry kept.", "The remaining notes are on the crystal's structure and ground state.", "Learned potentials relaxed some other structures of this formula and put them higher, and DFT didn't calculate them, so one may still be lower.", "The magnetic order is undecided, since the lowest states are too close to rank with confidence.", "The ground state's Fermi level lies about 0.4 eV below a gap of about 3.8 eV, with 2 holes between them for every 40 atoms. A functional without exact exchange, or a high symmetry, can spread out a carrier that the real crystal traps."]}, "run_times": {"this_property": ["r²SCAN relaxation in a fixed cell, 6 runs (40 atoms, 200 k-points, spin-polarised): from 80 s (4 steps) to 4.9 min (5 steps) on 16 vCPUs, summing to 18 min."]}}